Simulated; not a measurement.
{"formula": "Mg14CdZnO16", "space_group": "Pmmm", "property": "Bader charges", "method": {"name": "r²SCAN, with Bader's analysis of the density", "program": "our DFT code", "known_error": "In our tests on over 100 crystals, our DFT code's and VASP's mean charges of an element differed by 0.01 e in the median, and by about 0.3 e at most, in perchlorates, where our DFT code's match a calculation with all the electrons."}, "notes": ["Sites are numbered by element in the order of the structure's list, and are given only where an element's atoms differ by 0.05 e or more.", "A Bader charge is not an oxidation state: in a salt it's usually smaller, and in an alloy it also counts how the atoms share the space.", "Our own script averages the atoms' charges, and gives any maximum of the density on a bond between two like atoms of a non-metal or metalloid to those atoms.", "The remaining notes are on the crystal's structure and ground state.", "The gap in r²SCAN is typically 20 to 30% too narrow, by our tests."], "values": {"mean_charges_e": {"Mg": 1.75, "Cd": 1.23, "Zn": 1.3, "O": -1.69}, "charges_of_unlike_sites_e": {"O1": -1.74, "O2": -1.55, "O3": -1.74, "O4": -1.61, "O5": -1.74, "O6": -1.58, "O7": -1.66, "O8": -1.68, "O9": -1.74}, "mean_basin_volumes_Å3": {"Mg": 4.5, "Cd": 12.2, "Zn": 8.3, "O": 14.0}}, "structure": {"cell": {"a": 4.261, "b": 8.492, "c": 8.517}, "sites": [["Mg", "1a", 0, 0, 0], ["Mg", "1e", 0, 0.5, 0], ["Mg", "2o", 0.5, 0.2507, 0], ["Mg", "2p", 0.5, 0.2558, 0.5], ["Mg", "2s", 0.5, 0, 0.2448], ["Mg", "2t", 0.5, 0.5, 0.2494], ["Mg", "4u", 0, 0.2529, 0.2471], ["Cd", "1c", 0, 0, 0.5], ["Zn", "1g", 0, 0.5, 0.5], ["O", "1b", 0.5, 0, 0], ["O", "1d", 0.5, 0, 0.5], ["O", "1f", 0.5, 0.5, 0], ["O", "1h", 0.5, 0.5, 0.5], ["O", "2m", 0, 0.2517, 0], ["O", "2n", 0, 0.264, 0.5], ["O", "2q", 0, 0, 0.2352], ["O", "2r", 0, 0.5, 0.2429], ["O", "4v", 0.5, 0.2497, 0.251]], "relaxed_in": "r²SCAN", "starting_structure": "a calculated one from the Alexandria database"}, "ground_state": {"method": "r²SCAN", "program": "our DFT code", "energy_above_hull_meV_per_atom": 37, "magnetic_order": "none"}, "run_times": {"this_property": ["Our DFT code, r²SCAN single point with Bader charges (32 atoms, 108 k-points): 11 s on 16 vCPUs (AMD EPYC)."]}}